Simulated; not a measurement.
{"formula": "La8C3N", "space_group": "P6_3mc", "property": "plasma frequency and Fermi velocity", "method": {"name": "r²SCAN", "program": "The DFT code and BoltzTraP2 26.3.1", "known_error": "In our tests on 28 metals, its plasma frequencies missed the measured ones by 13% in the median and were mostly too high, most of all in the magnets Fe and FeSn, at 1.7 and 2.6 times the measured."}, "notes": ["BoltzTraP2 interpolated the bands from 2214 irreducible k-points. The sums over the Fermi surface are at 300 K, without spin–orbit coupling. The plasma frequency is Drude's, unscreened. All electrons are taken to have one mean free path λ, which isn't calculated. Correlations that make electrons heavier are left out.", "These are the figures of the magnetic order that is given, and can change much with that order."], "caution": "The crystal's structure or ground state is in some doubt; see the notes after the results.", "structure": {"cell": {"a": 7.602, "c": 12.608}, "sites": [["La", "2a", 0, 0, 0], ["La", "2b", "1/3", "2/3", 0.2241], ["La", "6c", 0.1689, 0.8311, 0.7307], ["La", "6c", 0.4879, 0.5121, 0.991], ["C", "6c", 0.1657, 0.8343, 0.1084], ["N", "2b", "1/3", "2/3", 0.8695]], "relaxed_in": "r²SCAN", "starting_structure": "a calculated one from the Alexandria database"}, "values": {"plasma_frequency_eV": 1.31, "rms_fermi_velocity_1e5_m_per_s": 1.98, "resistivity_times_mean_free_path_1e-16_ohm_m2": 65.1, "lowest_plasma_frequency_eV": 0.86, "highest_plasma_frequency_eV": 1.49, "resistivity_times_mean_free_path_along_best_axis_1e-16_ohm_m2": 53.2, "resistivity_times_mean_free_path_along_worst_axis_1e-16_ohm_m2": 117}, "ground_state": {"method": "r²SCAN", "program": "dft", "energy_above_hull_meV_per_atom": 72, "magnetic_order": "antiferromagnetic"}, "notes_on_the_results": {"notes": ["The plasma frequency is 1.49 eV in the ab plane and 0.86 along c, with a root mean square of 1.31. On their own k-mesh, these sums have 0.44 states per eV and atom at the Fermi level.", "The resistivity times λ is 53.2 × 10⁻¹⁶ Ω m² in the ab plane and 117 along c, with a harmonic mean of 65.1.", "The remaining notes are on the crystal's structure and ground state.", "Only some starts reach its moments, and DFT often gives such a metal moments that the real one lacks, so this one's may not be real."]}, "run_times": {"this_property": ["r²SCAN single point with band energies, 16 runs (24 atoms, 196 k-points, spin-polarised): from 3.1 min (bands at 24 k-points) to 10 min (bands at 442 k-points) on 16 vCPUs, summing to 1.9 h.", "BoltzTraP2, band interpolation and Boltzmann transport, 6 runs (24 atoms): from 4 s (26 bands, 62 irreducible k-points) to 57 s (26 bands, 2,214 irreducible k-points) on 4 vCPUs (AMD EPYC), summing to 93 s.", "Together these used 31 vCPU-hours."]}}